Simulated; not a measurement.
{"material": "amorphous Mg₀.₇Hf₀.₃O₁.₃ on monolayer WS₂", "family": "amorphous insulators on monolayer channels", "design": {"channel": "WS2", "host": "Mg", "guest": "Hf", "share": 0.3, "nitrogen": 0}, "what": "one cell of amorphous Mg₀.₇Hf₀.₃O₁.₃", "formula": "Hf15Mg35O65", "method": "Quenched from the melt with the learned potential PET-MAD, which also gave the vibrations, and relaxed with its cell in r²SCAN (our DFT code). The gap with vibrations is from one snapshot, so its difference from the gap at rest is noisy. A gap is at Γ. It passes over one filled level for every 20 anions, and up to as many empty ones that are spread over fewer than ten atoms. The optical permittivity is from r²SCAN in VASP.", "check_against_measurements": {"summary": "This method failed its check, against 20 barriers for holes by photoemission on MoS₂ and WS₂ of one or more layers. A change of insulator was 1.31 eV off (root mean square), where 0.5 was allowed and predicting no change gives 1.28. The values were 1.0 eV off, and the worst, one each of TiO₂ and ZnO, 2.5 eV. Three changes of channel on silica were 0.95 eV off, against 0.57. Six conduction edges by internal photoemission were from 0.4 eV too low to 1.4 eV too high. These figures are from before hydrogen was tethered to the anions in the melt. The channel's gap, which the barrier for electrons subtracts, is unchecked, as are the density, the permittivity and the bonds.", "properties": {}}, "caveats": ["By our own rule, a cell is partly crystallised if its cations' strongest Bragg peak is over half a perfect crystal's. Glassy ones have 0.15 to 0.4 of it, and some lie between.", "The hybrid's gaps of these glasses can miss those of real films by about 2 eV either way. Silica's is 9.9 eV against a measured 8.9 (Afanas'ev and Stesmans, 2000)."], "quench_ps": 14.4, "partly_crystallised": false, "density_g_cm3": 5.499, "optical_permittivity_zz": 3.333, "gap_ev": {"r2scan": 4.229, "hse06": 5.205, "dielectric_dependent_pbe0": 6.413, "dielectric_dependent_pbe0_with_vibrations": 6.152}, "cations": {"Hf": {"anions_around": 6.133, "median_bond_angstrom": 2.094}, "Mg": {"anions_around": 4.857, "median_bond_angstrom": 2.045}}, "largest_force_left_ev_angstrom": 0.016, "structure_from_learned_potential": {"lattice_angstrom": [[11.143, 0.0, 0.0], [0.0, 11.143, 0.0], [0.0, 0.0, 11.143]], "sites_fractional": [["Mg", 0.5497, 0.3548, 0.1304], ["Hf", 0.6774, 0.6809, 0.8154], ["Hf", 0.4673, 0.8393, 0.965], ["Hf", 0.8399, 0.2348, 0.3842], ["Mg", 0.2631, 0.0884, 0.479], ["O", 0.1172, 0.9811, 0.4427], ["O", 0.6621, 0.2007, 0.4702], ["O", 0.5386, 0.5548, 0.7896], ["Mg", 0.8794, 0.7384, 0.2324], ["Mg", 0.9438, 0.0522, 0.1884], ["O", 0.7721, 0.8422, 0.8341], ["O", 0.6268, 0.1862, 0.1], ["Hf", 0.6607, 0.0225, 0.1779], ["O", 0.9764, 0.4929, 0.6869], ["O", 0.1066, 0.99, 0.1365], ["O", 0.9783, 0.2047, 0.279], ["O", 0.378, 0.2316, 0.489], ["O", 0.1615, 0.1022, 0.6372], ["O", 0.2623, 0.0802, 0.2982], ["Hf", 0.6243, 0.6767, 0.1575], ["O", 0.3197, 0.8183, 0.3853], ["Mg", 0.7794, 0.516, 0.3498], ["Hf", 0.9022, 0.4156, 0.8467], ["Hf", 0.9999, 0.0029, 0.5732], ["Mg", 0.8449, 0.4298, 0.142], ["Mg", 0.7995, 0.172, 0.6996], ["Mg", 0.147, 0.7757, 0.7412], ["O", 0.0451, 0.4902, 0.9419], ["O", 0.5679, 0.6855, 0.3288], ["Hf", 0.1473, 0.5009, 0.6322], ["O", 0.8241, 0.6782, 0.4064], ["Mg", 0.4154, 0.1576, 0.2598], ["Mg", 0.0612, 0.2526, 0.6461], ["O", 0.2318, 0.6183, 0.7377], ["O", 0.599, 0.9796, 0.9917], ["O", 0.1258, 0.3544, 0.5176], ["O", 0.7505, 0.6821, 0.6459], ["Mg", 0.1477, 0.2018, 0.2331], ["O", 0.6571, 0.0479, 0.6435], ["Mg", 0.8558, 0.8412, 0.6845], ["O", 0.5135, 0.5397, 0.1106], ["Mg", 0.3373, 0.394, 0.3745], ["O", 0.3004, 0.8547, 0.7186], ["Mg", 0.9811, 0.0759, 0.8843], ["Mg", 0.4672, 0.8671, 0.607], ["O", 0.9155, 0.1735, 0.547], ["O", 0.8169, 0.3537, 0.9934], ["O", 0.8543, 0.9128, 0.5148], ["O", 0.6283, 0.7327, 0.9842], ["Mg", 0.1323, 0.4193, 0.1066], ["Mg", 0.3962, 0.6922, 0.7505], ["O", 0.0962, 0.7464, 0.9022], ["O", 0.3657, 0.9857, 0.9324], ["O", 0.9958, 0.4835, 0.2092], ["O", 0.477, 0.6863, 0.5784], ["O", 0.274, 0.5095, 0.0434], ["Mg", 0.9821, 0.7492, 0.4672], ["Mg", 0.6009, 0.3486, 0.396], ["O", 0.5345, 0.8269, 0.7846], ["O", 0.4733, 0.3251, 0.2844], ["O", 0.6714, 0.1664, 0.8459], ["O", 0.2149, 0.7658, 0.1534], ["O", 0.511, 0.339, 0.9486], ["O", 0.6536, 0.5039, 0.4891], ["O", 0.199, 0.3527, 0.7407], ["Mg", 0.9553, 0.6524, 0.9505], ["Mg", 0.8165, 0.4849, 0.5978], ["O", 0.8588, 0.0468, 0.0297], ["Hf", 0.6585, 0.7055, 0.4846], ["Mg", 0.6596, 0.9799, 0.8069], ["Mg", 0.1968, 0.6009, 0.9134], ["O", 0.1001, 0.5965, 0.4757], ["O", 0.3357, 0.4859, 0.5465], ["O", 0.374, 0.6861, 0.9329], ["Mg", 0.7649, 0.1924, 0.9911], ["O", 0.4614, 0.7894, 0.1452], ["O", 0.9089, 0.02, 0.737], ["Hf", 0.4969, 0.1496, 0.9556], ["Mg", 0.4463, 0.5072, 0.9468], ["Mg", 0.4818, 0.8523, 0.3261], ["Mg", 0.1421, 0.2721, 0.8882], ["O", 0.7207, 0.8474, 0.1801], ["O", 0.5144, 0.3353, 0.6554], ["O", 0.8926, 0.4109, 0.4434], ["Mg", 0.7112, 0.005, 0.4732], ["O", 0.1396, 0.2474, 0.0597], ["O", 0.3964, 0.024, 0.5866], ["O", 0.7396, 0.3551, 0.2762], ["O", 0.1583, 0.0836, 0.8756], ["O", 0.7739, 0.5866, 0.1857], ["O", 0.9761, 0.2481, 0.8136], ["O", 0.0224, 0.811, 0.3072], ["Mg", 0.3368, 0.6525, 0.4572], ["Hf", 0.5194, 0.1614, 0.5976], ["Hf", 0.0619, 0.4497, 0.3727], ["Mg", 0.6141, 0.3466, 0.8028], ["O", 0.3235, 0.5639, 0.3094], ["O", 0.427, 0.1516, 0.7761], ["O", 0.3824, 0.1645, 0.0859], ["O", 0.7877, 0.068, 0.3001], ["O", 0.8136, 0.581, 0.875], ["O", 0.5239, 0.018, 0.2803], ["O", 0.1906, 0.3623, 0.2821], ["Hf", 0.339, 0.6378, 0.1549], ["Hf", 0.1809, 0.897, 0.2941], ["O", 0.5933, 0.8725, 0.4759], ["O", 0.7708, 0.364, 0.7213], ["Hf", 0.2895, 0.0298, 0.7558], ["Mg", 0.3337, 0.3282, 0.6307], ["Mg", 0.0861, 0.8305, 0.0552], ["Mg", 0.7906, 0.8686, 0.0073], ["Mg", 0.2307, 0.084, 0.0387], ["Mg", 0.5103, 0.5086, 0.6097], ["O", 0.0253, 0.8198, 0.6303], ["O", 0.9226, 0.7734, 0.0668]]}, "structure_after_r2scan": {"lattice_angstrom": [[11.138, 0.123, 0.06], [0.123, 10.956, 0.096], [0.06, 0.096, 11.307]], "sites_fractional": [["Mg", 0.5071, 0.3447, 0.1239], ["Hf", 0.6779, 0.6847, 0.8109], ["Hf", 0.4646, 0.8362, 0.9635], ["Hf", 0.8509, 0.2281, 0.3883], ["Mg", 0.2685, 0.0754, 0.4855], ["O", 0.1272, 0.9498, 0.4603], ["O", 0.668, 0.1954, 0.4784], ["O", 0.5515, 0.5491, 0.7882], ["Mg", 0.8675, 0.7435, 0.2304], ["Mg", 0.9413, 0.0186, 0.2053], ["O", 0.7707, 0.8447, 0.8369], ["O", 0.6225, 0.1906, 0.0935], ["Hf", 0.6611, 0.0267, 0.1763], ["O", 0.9836, 0.4769, 0.6784], ["O", 0.1169, 0.994, 0.1345], ["O", 0.9812, 0.1731, 0.2882], ["O", 0.3786, 0.2265, 0.4989], ["O", 0.1642, 0.1065, 0.6339], ["O", 0.2581, 0.0746, 0.3068], ["Hf", 0.6149, 0.6686, 0.158], ["O", 0.323, 0.8087, 0.3674], ["Mg", 0.7977, 0.5117, 0.3472], ["Hf", 0.9034, 0.4218, 0.8443], ["Hf", 0.0084, 0.0062, 0.5842], ["Mg", 0.8422, 0.4249, 0.1413], ["Mg", 0.8211, 0.1883, 0.7115], ["Mg", 0.1356, 0.78, 0.7523], ["O", 0.0494, 0.4859, 0.9368], ["O", 0.5506, 0.672, 0.3286], ["Hf", 0.1521, 0.5138, 0.6238], ["O", 0.8273, 0.6819, 0.4001], ["Mg", 0.4058, 0.1555, 0.2592], ["Mg", 0.0694, 0.268, 0.6383], ["O", 0.2273, 0.6226, 0.7387], ["O", 0.5984, 0.9782, 0.9884], ["O", 0.1497, 0.3673, 0.5071], ["O", 0.738, 0.7062, 0.6396], ["Mg", 0.1392, 0.1892, 0.2236], ["O", 0.6408, 0.0151, 0.641], ["Mg", 0.8441, 0.8536, 0.6807], ["O", 0.5032, 0.5324, 0.1154], ["Mg", 0.3263, 0.3761, 0.3891], ["O", 0.2859, 0.8592, 0.7373], ["Mg", 0.9809, 0.0741, 0.8892], ["Mg", 0.5156, 0.8789, 0.6115], ["O", 0.926, 0.1841, 0.5552], ["O", 0.8188, 0.3577, 0.9904], ["O", 0.8639, 0.9295, 0.5115], ["O", 0.6235, 0.7211, 0.9832], ["Mg", 0.1299, 0.4156, 0.1044], ["Mg", 0.3887, 0.7057, 0.743], ["O", 0.0976, 0.7478, 0.9139], ["O", 0.3676, 0.9938, 0.9367], ["O", 0.9936, 0.4841, 0.2088], ["O", 0.4848, 0.6931, 0.5792], ["O", 0.2675, 0.5162, 0.0561], ["Mg", 0.9779, 0.7747, 0.4623], ["Mg", 0.6061, 0.344, 0.3889], ["O", 0.5321, 0.8265, 0.7875], ["O", 0.4686, 0.3206, 0.2911], ["O", 0.6759, 0.1691, 0.841], ["O", 0.1998, 0.7566, 0.1661], ["O", 0.503, 0.3423, 0.9411], ["O", 0.6659, 0.4995, 0.4876], ["O", 0.1995, 0.3551, 0.7367], ["Mg", 0.9569, 0.6539, 0.9539], ["Mg", 0.8304, 0.4679, 0.5875], ["O", 0.8536, 0.0426, 0.0387], ["Hf", 0.6601, 0.6984, 0.4752], ["Mg", 0.6629, 0.9864, 0.8106], ["Mg", 0.2022, 0.6016, 0.9151], ["O", 0.0929, 0.613, 0.4768], ["O", 0.3459, 0.4931, 0.5536], ["O", 0.374, 0.6842, 0.9236], ["Mg", 0.7641, 0.1953, 0.9901], ["O", 0.4517, 0.7844, 0.1404], ["O", 0.9069, 0.0235, 0.7418], ["Hf", 0.4952, 0.1504, 0.9525], ["Mg", 0.4576, 0.5199, 0.9448], ["Mg", 0.4833, 0.8523, 0.3176], ["Mg", 0.1353, 0.2793, 0.8839], ["O", 0.7067, 0.8424, 0.179], ["O", 0.5215, 0.334, 0.6539], ["O", 0.9138, 0.4085, 0.4372], ["Mg", 0.7126, 0.0049, 0.4667], ["O", 0.1355, 0.2464, 0.0533], ["O", 0.4003, 0.0139, 0.5921], ["O", 0.7533, 0.3484, 0.2836], ["O", 0.1568, 0.0861, 0.872], ["O", 0.7687, 0.5836, 0.1871], ["O", 0.9725, 0.2473, 0.8125], ["O", 0.9982, 0.8498, 0.2922], ["Mg", 0.3559, 0.6521, 0.4525], ["Hf", 0.5219, 0.1579, 0.5997], ["Hf", 0.0809, 0.4649, 0.3637], ["Mg", 0.6133, 0.3543, 0.8003], ["O", 0.2878, 0.5517, 0.3231], ["O", 0.4303, 0.1526, 0.7744], ["O", 0.3823, 0.179, 0.0857], ["O", 0.7782, 0.0662, 0.3015], ["O", 0.8228, 0.5906, 0.866], ["O", 0.5181, 0.0197, 0.2694], ["O", 0.1888, 0.3474, 0.2753], ["Hf", 0.3291, 0.6326, 0.1727], ["Hf", 0.1804, 0.8997, 0.2955], ["O", 0.6023, 0.8701, 0.4534], ["O", 0.7725, 0.371, 0.7226], ["Hf", 0.2903, 0.0328, 0.7565], ["Mg", 0.3412, 0.3314, 0.6394], ["Mg", 0.0808, 0.8301, 0.064], ["Mg", 0.7808, 0.8664, 0.0075], ["Mg", 0.2324, 0.0878, 0.03], ["Mg", 0.5188, 0.5099, 0.6126], ["O", 0.0152, 0.8207, 0.6409], ["O", 0.9163, 0.7733, 0.0683]]}, "run_times": ["r²SCAN and HSE06 on the channel in our DFT code, 2 runs (3 to 12 atoms): 22 to 28 s each on 16 vCPUs (AMD EPYC, Intel Xeon).", "melt, quench and vibrations of the glass with PET-MAD, 6 runs (115 atoms): 2,476 to 5,601 s each on 4 vCPUs (AMD EPYC).", "r²SCAN relaxation of the glass in our DFT code, 6 runs (115 atoms): 113 to 581 s each on 16 vCPUs (AMD EPYC, Intel Xeon).", "levels of the glass in our DFT code, once with HSE06 and twice with dielectric-dependent PBE0, 6 runs (115 atoms): 352 to 670 s each on 16 vCPUs (AMD EPYC, Intel Xeon).", "melt and quench of the film with PET-MAD, 16 runs (141 atoms): 2,370 to 2,700 s each on 4 vCPUs (AMD EPYC).", "relaxation of the sheet on the film with PET-MAD and D3, 16 runs (177 atoms): 477 to 722 s each on 4 vCPUs (AMD EPYC, Intel Xeon).", "r²SCAN+rVV10 relaxation of the stack in our DFT code, 16 runs (177 atoms): 84 to 195 s each on 16 vCPUs (AMD EPYC, Intel Xeon)."]}